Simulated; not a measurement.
{"material": "amorphous As₃₉Ge₂₇Se₃₄", "family": "selector and phase-change alloys", "design": {"base": "As", "second": "Se", "second_percent": 34, "third": "Ge", "third_percent": 27, "fourth": null, "fourth_percent": 0}, "nominal_atomic_percent": {"As": 39.0, "Ge": 27.0, "Se": 34.0}, "method": "One cell of this glass, which learned potentials quenched from the melt and DFT then relaxed. One cell's values scatter about the glass's. The melts were cooled under a load, which was chosen to bring six trial glasses near their measured densities. So fast a quench leaves more disorder than a real glass has, and the composition may really crystallise or unmix. VASP then calculated the cells in r²SCAN+rVV10 at one k-point, without spin. A cell counts as relaxed if no force is over 0.15 eV/Å. A learned potential proposes how the ions follow a strain or a field, and directions in which it slides are pinned. That can leave one cell's modulus a fifth too high. The moduli are Voigt's averages, an upper bound. Neighbours are counted within 0.4 Å of the sum of their covalent radii but not across four-membered rings, and their means are over the atoms. The mean bond length averages each kind of bond's median. The formation energy is from the elements' crystals and molecules, whose runs had their own cutoff and k-meshes, with no correction. The electrons' responses are plain r²SCAN's. The spectrum is of independent electrons on a finer mesh, with the empty bands raised by HSE06's shift. Tauc's line is fitted where α is 100,000 to 400,000 per cm. The index is at 1550 nm, from that spectrum alone. The index leaves out the defects' absorption, below the Tauc gap or under 0.25 eV in r²SCAN. A nearly gapless cell's index can be a fifth from the others'.", "check_against_measurements": {"summary": "Against measurements on chalcogenide films and glasses, this method's mean error, and its root-mean-square error in a change, were: density 3% low and 4% (32 cases, and 1 with no value); Young's modulus 14% low and 20% (32 cases); index 7% high and 11% (18 cases); dielectric constant κ 4% high and 24% (8 cases, and 2 with no value); Tauc gap 22% low and 29% (27 cases). Over amorphous materials of all sorts, they were 1% high and 2% for 50 bond lengths, and 1% high and 13% for 53 coordination numbers. Between like materials the Tauc gap did no better than predicting no change. There were too few cases to judge dielectric constant κ. No formation energy or thermal conductivity was compared.", "properties": {"density": {"bar": "met", "least_change_taken_as_resolved": "10%"}, "Young's modulus": {"bar": "missed, with an error in a change of 20%, against a bar of 13% and 44% for predicting no change", "least_change_taken_as_resolved": "22%"}, "refractive index": {"bar": "missed, with an error in a change of 11%, against a bar of 3.5% and 22% for predicting no change", "least_change_taken_as_resolved": "13%"}, "mean bond length": {"bar": "missed, with an error in a change of 2.7% among films, against a bar of 2% and 22% for predicting no change", "least_change_taken_as_resolved": "4%"}, "mean coordination number": {"bar": "missed, with an error in a change of 13% (15% among films), against a bar of 10% and 69% for predicting no change", "least_change_taken_as_resolved": "17%"}}, "failed": {"Tauc gap, between like materials": "an error in a change of 29%, against a bar of 9% and 24% for predicting no change"}}, "atoms_in_the_cell": {"As": 40, "Ge": 28, "Se": 35}, "density_g_per_cm3": 4.66, "youngs_modulus_gpa": 28.801, "mean_coordination": 2.913, "mean_bond_length_angstrom": 2.448, "formation_energy_ev_per_atom": -0.033, "bulk_modulus_gpa": 20.407, "shear_modulus_gpa": 11.386, "failures": [], "structure_from_the_learned_potential": {"cubic_cell_side_angstrom": 13.983, "positions_angstrom": {"As": [[5.302, 4.403, 11.971], [3.862, 9.199, 8.67], [11.154, 4.391, 12.905], [13.895, 8.448, 3.641], [13.312, 10.859, 12.746], [0.667, 0.172, 0.701], [7.41, 12.396, 12.627], [5.087, 6.17, 6.589], [5.895, 6.164, 10.357], [0.63, 2.476, 13.697], [11.389, 9.37, 1.424], [12.704, 10.606, 3.101], [1.987, 12.183, 9.268], [11.005, 10.938, 4.96], [1.52, 9.771, 9.227], [13.797, 13.252, 12.515], [2.089, 4.057, 6.683], [9.462, 12.417, 2.337], [3.032, 3.97, 9.842], [13.646, 8.151, 6.055], [13.212, 7.59, 12.698], [7.927, 4.878, 6.457], [3.809, 0.884, 12.323], [8.803, 10.639, 3.902], [8.571, 2.53, 6.464], [8.584, 0.972, 9.755], [2.2, 3.544, 1.335], [2.283, 11.22, 5.373], [3.149, 0.2, 0.61], [10.123, 6.294, 0.084], [4.275, 10.54, 6.61], [2.876, 4.852, 12.132], [12.748, 10.742, 10.298], [12.098, 2.266, 7.407], [7.945, 6.615, 11.828], [11.593, 4.242, 6.043], [10.986, 10.962, 13.615], [13.616, 12.93, 9.476], [12.305, 7.166, 0.963], [8.057, 2.155, 11.897]], "Ge": [[0.751, 3.39, 3.272], [8.508, 13.104, 6.978], [6.622, 9.633, 5.647], [12.363, 3.043, 0.626], [10.052, 9.579, 11.795], [11.238, 8.591, 5.898], [3.88, 6.745, 1.7], [1.881, 6.067, 9.376], [9.641, 13.455, 4.611], [11.554, 0.338, 12.629], [6.259, 1.968, 6.176], [10.04, 5.444, 7.54], [7.592, 5.947, 3.081], [2.824, 1.992, 5.592], [9.438, 8.705, 2.712], [0.597, 10.269, 6.947], [6.284, 0.668, 12.749], [9.922, 3.078, 4.394], [6.121, 6.09, 13.471], [6.263, 4.793, 8.292], [4.598, 12.808, 7.507], [10.606, 2.402, 9.43], [3.621, 12.735, 11.072], [2.142, 9.504, 3.601], [7.31, 12.825, 1.115], [9.238, 13.916, 11.871], [3.754, 11.774, 0.636], [0.085, 3.53, 8.093]], "Se": [[12.533, 4.085, 2.743], [13.614, 5.811, 8.739], [1.939, 10.389, 1.388], [5.349, 2.544, 8.294], [2.963, 7.269, 7.475], [11.343, 7.694, 11.162], [2.712, 0.245, 7.217], [10.221, 7.815, 7.9], [13.356, 5.236, 12.346], [13.146, 12.175, 7.196], [7.502, 8.008, 1.685], [1.393, 5.159, 4.738], [4.034, 10.841, 12.425], [9.234, 4.712, 1.642], [6.24, 13.539, 5.855], [10.398, 11.292, 10.166], [5.589, 4.991, 1.675], [1.226, 2.448, 9.88], [9.996, 4.685, 9.791], [12.269, 2.037, 11.143], [10.453, 7.095, 4.152], [8.061, 10.738, 7.339], [11.163, 1.005, 0.902], [6.588, 1.106, 1.125], [1.699, 5.913, 1.184], [4.799, 2.611, 4.393], [5.633, 11.335, 2.024], [6.584, 7.832, 7.372], [4.657, 7.959, 13.797], [3.982, 7.963, 3.739], [1.025, 1.243, 4.226], [7.743, 9.008, 11.861], [11.354, 1.004, 4.37], [5.598, 12.773, 9.656], [2.498, 7.151, 11.381]]}}, "structure_relaxed_by_dft": {"cubic_cell_side_angstrom": 14.057, "positions_angstrom": {"As": [[5.339, 4.447, 12.04], [3.887, 9.287, 8.643], [11.356, 4.406, 12.943], [13.836, 8.635, 3.688], [13.414, 10.949, 12.764], [0.68, 0.152, 0.736], [7.392, 12.433, 12.691], [5.092, 6.187, 6.7], [5.955, 6.207, 10.432], [0.683, 2.493, 13.842], [11.458, 9.478, 1.364], [12.81, 10.823, 2.917], [1.982, 12.287, 9.286], [11.156, 11.333, 4.789], [1.547, 9.871, 9.195], [13.852, 13.363, 12.56], [2.035, 4.028, 6.76], [9.397, 12.496, 2.231], [3.045, 4.062, 9.915], [13.547, 8.283, 6.058], [13.373, 7.622, 12.932], [7.932, 4.893, 6.58], [3.782, 0.828, 12.333], [8.891, 10.797, 3.932], [8.656, 2.548, 6.563], [8.587, 0.833, 9.771], [2.252, 3.525, 1.431], [2.26, 11.27, 5.375], [3.167, 0.184, 0.592], [10.228, 6.341, 14.053], [4.305, 10.573, 6.518], [2.928, 4.94, 12.234], [12.875, 10.822, 10.282], [12.142, 2.242, 7.482], [8.032, 6.581, 11.881], [11.586, 4.237, 6.148], [11.054, 11.007, 13.556], [13.691, 13.052, 9.519], [12.327, 7.189, 1.053], [8.066, 2.122, 11.898]], "Ge": [[0.751, 3.432, 3.339], [8.605, 13.142, 6.901], [6.751, 9.57, 5.679], [12.468, 3.05, 0.652], [10.199, 9.544, 11.757], [10.996, 8.822, 6.087], [3.93, 6.78, 1.748], [1.866, 6.159, 9.468], [9.876, 13.5, 4.532], [11.554, 0.305, 12.73], [6.336, 1.987, 6.281], [10.062, 5.403, 7.693], [7.902, 6.01, 3.095], [2.857, 1.997, 5.662], [9.551, 8.825, 2.776], [0.534, 10.329, 6.934], [6.283, 0.641, 12.755], [9.88, 3.221, 4.455], [6.194, 6.109, 13.606], [6.291, 4.775, 8.403], [4.666, 12.811, 7.494], [10.592, 2.307, 9.485], [3.608, 12.75, 11.109], [2.079, 9.551, 3.618], [7.253, 12.877, 1.099], [9.222, 13.952, 11.948], [3.711, 11.81, 0.64], [0.021, 3.579, 8.175]], "Se": [[12.623, 4.136, 2.749], [13.691, 5.909, 8.771], [1.924, 10.385, 1.362], [5.429, 2.511, 8.428], [2.956, 7.33, 7.509], [11.618, 7.729, 11.197], [2.804, 0.249, 7.308], [10.334, 7.675, 8.177], [13.565, 5.29, 12.463], [13.174, 12.278, 7.242], [7.69, 8.055, 1.629], [1.384, 5.197, 4.834], [3.861, 10.859, 12.494], [9.345, 4.705, 1.499], [6.305, 13.633, 5.879], [10.5, 11.244, 10.089], [5.632, 5.069, 1.752], [1.22, 2.523, 9.958], [9.918, 4.548, 9.894], [12.273, 1.972, 11.19], [10.498, 7.152, 4.184], [8.047, 10.798, 7.373], [11.289, 0.987, 0.955], [6.48, 1.084, 1.071], [1.761, 5.911, 1.25], [4.85, 2.691, 4.529], [5.598, 11.363, 2.005], [6.558, 7.865, 7.516], [4.727, 7.995, 13.926], [3.938, 8.039, 3.778], [1.077, 1.262, 4.251], [7.872, 8.973, 11.792], [11.359, 1.235, 4.325], [5.587, 12.565, 9.683], [2.554, 7.251, 11.466]]}}, "run_times": ["melt and quench on a learned NEP in LAMMPS, and an anneal on PET-MAD-S 1.6, 6 runs (97 to 103 atoms): 1,035 to 1,344 s each on 4 vCPUs (AMD EPYC).", "r²SCAN+rVV10 relaxation in VASP, 6 runs (97 to 103 atoms): 377 to 1,612 s each on 16 vCPUs (AMD EPYC).", "r²SCAN response to a field in VASP, 4 runs (97 to 103 atoms): 1,789 to 7,834 s each on 16 vCPUs (AMD EPYC, Intel Xeon).", "r²SCAN+rVV10 force constants in VASP, 4 runs (97 to 103 atoms): 529 to 682 s each on 16 vCPUs (AMD EPYC).", "r²SCAN+rVV10 elastic constants in VASP, 6 runs (97 to 103 atoms): 670 to 1,112 s each on 16 vCPUs (AMD EPYC).", "HSE06 levels in VASP, 4 runs (97 to 103 atoms): 130 to 201 s each on 16 vCPUs (AMD EPYC, Intel Xeon).", "r²SCAN optical spectrum in VASP, 4 runs (97 to 103 atoms): 320 to 563 s each on 16 vCPUs (AMD EPYC, Intel Xeon)."]}